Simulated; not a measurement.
{"formula": "CsOsP", "space_group": "P4/nmm", "property": "band gap", "method": {"name": "HSE06, without phonons or spin–orbit coupling", "program": "dft", "known_error": "In our tests HSE06 closed several narrow gaps, of up to 0.3 eV, and an optical one of 0.75 eV. A zero can also be false where the real crystal has a lower symmetry."}, "caution": "Some of these results are doubtful; see the notes after them.", "values": {"band_gap_eV": 0.0}, "structure": {"origin_choice": 2, "cell": {"a": 4.013, "c": 12.048}, "sites": [["Cs", "2c", 0.25, 0.25, 0.2712], ["Os", "2a", 0.75, 0.25, 0], ["P", "2c", 0.25, 0.25, 0.9001]], "relaxed_in": "r²SCAN+rVV10", "starting_structure": "a guess, made by putting other elements into another crystal's structure, and relaxing or resizing it with learned potentials"}, "ground_state": {"method": "r²SCAN+rVV10", "program": "dft", "energy_above_hull_meV_per_atom": 0, "band_gap_eV": 0.0, "band_gap_with_spin_orbit_eV": 0.0, "magnetic_order": "ferromagnetic", "kind_of_order_is_decided_in_this_method": false}, "notes_on_the_results": {"notes": ["HSE06 loses the moments that r²SCAN+rVV10 has, so its result is for a state without any.", "The remaining notes are on the crystal's structure and ground state.", "The magnetic order is undecided, since a rougher run with opposed spins, which are slight within the atomic spheres, ended near or below parallel spins and wasn't followed up. DFT often gives a metal weak moments that the real one lacks, so this one's may not be real."]}, "run_times": {"this_property": ["HSE06 single point with band energies (6 atoms, 147 k-points, bands at 10 k-points, spin-polarised): 75 s on 16 vCPUs (Intel Xeon)."]}}